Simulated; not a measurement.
{"formula": "Lu2OsB6", "space_group": "Pbam", "property": "Mössbauer parameters", "of": {"nucleus": "189Os"}, "method": {"name": "r²SCAN", "program": "dft", "known_error": "These runs use's own PAW data, which differ from the ground state's."}, "notes": ["The parameters are for atoms at rest. Velocities are for the γ ray of 36.2 keV. The coupling is eQVzz, for the ground level's tabulated quadrupole moment Q of +860 mb (Stone, IAEA, INDC(NDS)-0833, 2021).", "The isomer shift is against a source of ¹⁸⁹Ir, from the density at the nucleus by a straight line that is fitted to the measured shifts of 5 sites. So few sites, none of them in an alloy, make the known error itself unsure, and three of them are complex ions, which we calculated in salts of our own choice. We haven't compared this nucleus's calculated couplings with measured ones.", "Spin–orbit coupling is left out, which can move the gradients at and beside Lu and Os. In our tests it moved some heavy elements' by next to nothing, and Bi's in Bi₂Se₃ by over half."], "structure": {"cell": {"a": 9.006, "b": 11.368, "c": 3.578}, "sites": [["Lu", "4g", 0.0561, 0.1262, 0], ["Lu", "4g", 0.1802, 0.414, 0], ["Os", "4g", 0.1372, 0.6788, 0], ["B", "4h", 0.019, 0.2868, 0.5], ["B", "4h", 0.0531, 0.5662, 0.5], ["B", "4h", 0.1069, 0.9704, 0.5], ["B", "4h", 0.1307, 0.8155, 0.5], ["B", "4h", 0.2084, 0.2342, 0.5], ["B", "4h", 0.2489, 0.5793, 0.5]], "relaxed_in": "r²SCAN", "starting_structure": "a calculated one from the Materials Project"}, "values": {"sites": {"Os": {"isomer_shift_mm_per_s": 0.0, "quadrupole_coupling_mm_per_s": 4.62, "Vzz_1e21_V_per_m2": 6.49, "asymmetry": 0.8, "Vzz_axis": "at 80° to its shortest bond (to B)"}}}, "ground_state": {"method": "r²SCAN", "program": "dft", "energy_above_hull_meV_per_atom": 0, "magnetic_order": "none"}, "notes_on_the_results": {"notes": ["By Löwdin's projections in the DFT code, Os's d orbitals hold 6.75 electrons, and dxy + dx²−y² − (dxz + dyz)/2 − dz² is −0.10, with z along the axis of Vzz. These counts move charge from anions to cations, so they compare only between sites with like neighbours, and to about 0.03 electron. A positive imbalance makes Vzz more positive, but uneven p orbitals, which aren't counted, often outweigh it."]}, "run_times": {"this_property": ["r²SCAN single point with electric field gradients (36 atoms, 280 k-points): 97 s on 4 vCPUs (Intel Xeon).", "r²SCAN single point with electric field gradients on a coarser k-mesh as a check (36 atoms, 144 k-points): 64 s on 4 vCPUs (Intel Xeon).", "r²SCAN single point (36 atoms, 240 k-points): 56 s on 16 vCPUs (AMD EPYC).", "Together these used 26 vCPU-minutes."]}}